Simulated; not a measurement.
{"formula": "Y3SiTe2", "space_group": "Immm", "property": "Bader charges", "method": {"name": "r²SCAN+rVV10, with Bader's analysis of the density", "program": "our DFT code", "known_error": "In our tests on over 100 crystals, our DFT code's and VASP's mean charges of an element differed by 0.01 e in the median, and by about 0.3 e at most, in perchlorates, where our DFT code's match a calculation with all the electrons."}, "notes": ["A Bader charge is not an oxidation state: in a salt it's usually smaller, and in an alloy it also counts how the atoms share the space.", "Our own script averages the atoms' charges, and gives any maximum of the density on a bond between two like atoms of a non-metal or metalloid to those atoms.", "Electrons between the atoms, as in an electride, count as an atom's unless the density has a maximum there.", "The values leave out spin–orbit coupling."], "structure": {"cell": {"a": 4.247, "b": 6.022, "c": 13.027}, "sites": [["Y", "2a", 0, 0, 0], ["Y", "4i", 0, 0, 0.3546], ["Si", "2d", 0.5, 0, 0.5], ["Te", "4j", 0.5, 0, 0.1735]], "relaxed_in": "r²SCAN+rVV10", "starting_structure": "a calculated one, made by putting other elements into a structure from the Materials Project or the Crystallography Open Database and relaxing it with the learned potential PET-OMat"}, "values": {"mean_charges_e": {"Y": 1.7, "Si": -2.19, "Te": -1.46}, "mean_basin_volumes_Å3": {"Y": 16.7, "Si": 36.5, "Te": 39.9}}, "ground_state": {"method": "r²SCAN+rVV10", "program": "our DFT code", "energy_above_hull_meV_per_atom": 20, "magnetic_order": "none"}, "notes_on_the_results": {"notes": ["The remaining notes are on the crystal's structure and ground state.", "The crystal lies 20 meV per atom above another structure of this formula, one built by analogy with a form of Nd₃SiTe₂, in space group Fddd."]}, "run_times": {"this_property": ["Our DFT code, r²SCAN+rVV10 single point with Bader charges (6 atoms, 540 k-points): 20 s on 4 vCPUs (AMD EPYC)."]}}